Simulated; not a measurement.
{"formula": "EuGe3", "space_group": "P6_3/mmc", "property": "Raman spectrum", "method": {"name": "harmonic modes at Γ, from force constants by displacements in r²SCAN", "program": "The DFT code, with our own scripts for the modes and their symmetries", "known_error": "In our tests on 8 metals, half of 23 measured Raman lines were met within 2.1%, but three were 13 to 15% off."}, "notes": ["Only a few kinds of bond are examined in naming a mode's motion, so it may also stretch others.", "The lines' areas aren't calculated.", "The magnetic order has less symmetry than the atoms, and the modes are averaged over its domains, so any splitting that it causes is left out.", "Scattering by magnons is left out.", "The k-points can move a metal's low modes far: in our tests a denser mesh raised one by half in one metal, and made a large imaginary one real in another.", "The remaining notes are on the crystal's structure and ground state.", "r²SCAN puts Eu's filled 4f levels too high, which narrows the gap of a compound of divalent Eu or closes it, and its volume can be 5% too small.", "r²SCAN can choose the wrong magnetic order in a metal."], "caution": "Some of these results are doubtful; see the notes after them.", "structure": {"cell": {"a": 6.347, "c": 4.985}, "sites": [["Eu", "2c", "1/3", "2/3", 0.25], ["Ge", "6h", 0.8616, 0.7232, 0.25]], "relaxed_in": "r²SCAN", "starting_structure": "a calculated one from the Materials Project"}, "values": {"lines_allowed_by_symmetry": 5, "strongest_line_cm-1": null, "strongest_line_percent_of_area": null, "strongest_line_efficiency_1e-9_per_cm_per_sr": null, "total_efficiency_1e-9_per_cm_per_sr": null, "lines": [{"frequency_cm-1": 80, "symmetry": "E2g", "kinetic_energy_and_motion": "Eu 82%, Ge 18%"}, {"frequency_cm-1": 106, "symmetry": "E1g", "kinetic_energy_and_motion": "Ge 100%"}, {"frequency_cm-1": 112, "symmetry": "E2g", "kinetic_energy_and_motion": "Ge 100%"}, {"frequency_cm-1": 165, "symmetry": "E2g", "kinetic_energy_and_motion": "Ge 82%, Eu 18%"}, {"frequency_cm-1": 203, "symmetry": "A1g", "kinetic_energy_and_motion": "Ge 100%; stretches Ge–Ge"}], "optical_modes_by_where_symmetry_allows_them": {"Raman": "A1g + E1g + 3E2g", "infrared": "A2u + 2E1u", "neither Raman nor infrared": "A2g + 2B1g + B1u + B2u + E2u"}}, "ground_state": {"method": "r²SCAN", "program": "dft", "energy_above_hull_meV_per_atom": 98, "magnetic_order": "antiferromagnetic"}, "notes_on_the_results": {"notes": ["In r²SCAN the crystal has no gap, so any laser would be in resonance.", "The forces are far from proportional to the displacements, so these frequencies are rough.", "A separate calculation of its harmonic spectrum, by frozen waves, found no imaginary mode at its own wavevectors.", "The remaining notes are on the crystal's structure and ground state.", "Learned potentials relaxed some other structures of this formula and put them higher, and DFT didn't calculate them, so one may still be lower."]}, "run_times": {"this_property": ["r²SCAN finite-difference Γ-point phonons with their ground state (16 atoms, 252 k-points, spin-polarised): 1.8 h on 16 vCPUs (Intel Xeon)."]}}